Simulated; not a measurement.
{"formula": "FePd6Au", "space_group": "P4/mmm", "property": "magnetic ground state among collinear orders", "method": {"name": "r²SCAN", "program": "dft", "known_error": "On metals of V to Ni other than oxides and halides in our tests, it told rightly whether a magnet has a net moment or is an antiferromagnet in 82 of 96, made strong magnets' net moments 14% too large on average, and gave moments to 13 of 22 that have no magnetic order. Its competing phases and elements may have used one too. Put on one zero, their energies agreed within 0.13 meV per atom in nine of ten, but about one magnetic run in fifty ended in another state."}, "notes": ["The moments are spins alone, and a site's is that within a sphere whose radius is about 0.4 of its atom's shortest bond.", "A label such as Pd1 counts that element's sites, in the structure's order.", "The values with spin–orbit coupling rest on a further run, with no atom moved and the spins started along c. All the others leave it out.", "Moments that are too large can reverse the polarisation's sign, as they do in iron.", "r²SCAN puts the magnetic metals Cr, Fe and Co too low in energy beside many of their compounds, so one that has been made can seem unstable, most of all where that element is among its competing phases.", "In our tests r²SCAN made most magnetic metals' net moments too large, a few by over half. A weak moment can be several times too large, and even a large one may not be real."], "caution": "Some of these results are doubtful; see the notes after them.", "structure": {"cell": {"a": 3.916, "c": 7.805}, "sites": [["Fe", "1a", 0, 0, 0], ["Pd", "1c", 0.5, 0.5, 0], ["Pd", "1d", 0.5, 0.5, 0.5], ["Pd", "4i", 0, 0.5, 0.2374], ["Au", "1b", 0, 0, 0.5]], "relaxed_in": "r²SCAN", "starting_structure": "a calculated one from the Alexandria database"}, "values": {"magnetic_order": "ferromagnetic", "kind_of_order_is_decided_in_this_method": true, "net_moment_μB_per_formula_unit": 5.29, "magnetisation_T": 0.52, "site_moments_μB": {"Fe": 3.56, "Pd1": 0.39, "Pd2": 0.25, "Pd3": 0.32}, "spin_polarisation_at_fermi_level_percent": -58, "with_spin_orbit": {"sizes_of_spin_moments_μB": {"Fe": 3.56, "Pd": {"from": 0.23, "to": 0.38}}, "net_spin_moment_μB_per_formula_unit": 5.19}, "without_it_on_the_same_k_points": {"sizes_of_spin_moments_μB": {"Fe": 3.57, "Pd": {"from": 0.23, "to": 0.39}}, "net_spin_moment_μB_per_formula_unit": 5.24}, "list_of_orders": [{"order": "parallel spins", "energy_meV_per_magnetic_atom": 0}, {"order": "spins opposed in none of the Fe–Fe pairs at 3.92 Å and half at 7.80 Å", "energy_meV_per_magnetic_atom": 7.7}, {"order": "spins opposed in none of the Fe–Fe pairs at 3.92 Å and all at 7.80 Å", "energy_meV_per_magnetic_atom": 16.0}, {"order": "spins opposed in half of the Fe–Fe pairs at 3.92 Å and none at 7.80 Å", "energy_meV_per_magnetic_atom": 150}, {"order": "spins opposed in all of the Fe–Fe pairs at 3.92 Å and none at 7.80 Å", "energy_meV_per_magnetic_atom": 190}]}, "ground_state": {"method": "r²SCAN", "program": "dft", "energy_above_hull_meV_per_atom": 4}, "notes_on_the_results": {"notes": ["By their coarse meshes of k-points, the list's energies can be several meV off.", "The polarisation is averaged over about 0.1 eV, and is negative since it favours the minority spin.", "This is the lowest state found from nine collinear starts. The list's distances and energies, per Fe, are from rougher runs with fewer k-points, on the structure relaxed from parallel spins. With the two compared states relaxed and with the full k-points, the best other state of short period (spins opposed in none of the pairs at 3.92 Å and all at 7.80 Å) lies 25 meV per Fe higher. An order that turns over less often, as with two layers up and two down, or unevenly, as with one spin in four, lies closer to parallel spins, at +17.9 meV per Fe with the full k-points, but isn't counted as the best other state. The list leaves out further states, from +152 up."]}}